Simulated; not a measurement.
{"material": "amorphous Sb₂₄Te₄₄Se₃₂", "nominal_atomic_percent": {"Sb": 24.0, "Se": 32.0, "Te": 44.0}, "how_its_cells_were_made": "A learned potential (a NEP) cooled 6 melts of about 100 atoms (starting temperature 1200 K) at 0.7 to 2.1 K/ps, under 0.3 GPa, and another, PET-MAD, annealed them. VASP, in r²SCAN+rVV10 without spin, then relaxed each glass's atoms and volume at 0 K. The melts were cooled under a load, which was chosen to bring six trial glasses near their measured densities. So fast a quench leaves more disorder than a real glass has, and the composition may really crystallise or unmix.", "cell": "Number 6 of 6. One cell's values scatter about the glass's.", "atoms_in_the_cell": {"Sb": 24, "Se": 32, "Te": 44}, "structure": {"method": "A learned potential's quench, last relaxed in r²SCAN+rVV10 by our DFT code.", "cubic_cell_side_angstrom": 14.982, "positions_angstrom": {"Sb": [[1.93, 13.48, 3.66], [4.75, 8.2, 12.26], [11.86, 13.54, 9.2], [7.89, 13.43, 9.23], [13.72, 11.72, 14.07], [1.64, 10.57, 12.09], [7.76, 9.77, 10.83], [1.72, 2.06, 2.36], [10.97, 2.58, 9.72], [6.36, 6.64, 4.52], [2.84, 10.2, 4.59], [1.06, 9.41, 8.58], [4.59, 11.44, 1.07], [13.17, 0.14, 5.22], [3.28, 2.47, 10.65], [10.05, 6.81, 6.3], [14.31, 7.59, 5.42], [7.54, 2.26, 11.16], [11.45, 13.86, 1.96], [10.9, 9.48, 3.61], [4.18, 13.8, 11.5], [0.37, 0.09, 10.01], [9.88, 13.54, 13.1], [6.82, 6.78, 8.22]], "Se": [[9.92, 11.82, 8.79], [14.94, 13.66, 6.83], [4.06, 10.61, 12.93], [0.04, 0.03, 2.63], [12.09, 8.73, 6.2], [5.38, 8.94, 9.85], [0.31, 7.09, 7.79], [9.52, 7.29, 3.77], [6.05, 4.54, 11.3], [7.15, 8.89, 13.18], [1.92, 0.23, 12.11], [1.86, 4.81, 12.59], [2.5, 0.22, 5.66], [7.69, 5.11, 6.2], [3.88, 14.16, 2.16], [5.9, 4.33, 3.38], [8.46, 2.76, 8.79], [0.42, 4.07, 3.49], [8.34, 8.63, 7.16], [1.96, 11.05, 1.24], [5.17, 0.73, 9.93], [5.71, 11.01, 3.38], [3.87, 8.91, 6.66], [12.35, 14.12, 13.69], [1.93, 8.24, 10.74], [11.54, 13.16, 4.5], [0.24, 10.01, 5.04], [0.23, 2.6, 0.28], [9.75, 14.95, 10.87], [1.77, 1.73, 8.63], [7.01, 12.31, 11.42], [12.93, 8.38, 2.26]], "Te": [[9.91, 3.82, 12.23], [1.48, 12.91, 14.41], [1.13, 4.21, 5.88], [2.84, 12.5, 9.36], [12.45, 5.9, 2.19], [8.37, 5.7, 0.06], [11.06, 7.39, 9.77], [0.72, 5.07, 14.84], [13.81, 2.09, 11.57], [13.29, 11.78, 1.87], [13.5, 8.19, 12.19], [11.36, 9.43, 14.06], [13.67, 10.28, 10.0], [14.0, 2.74, 7.01], [0.38, 9.01, 14.18], [5.0, 4.52, 14.39], [4.26, 1.84, 14.12], [7.63, 0.88, 1.93], [8.88, 1.7, 4.47], [2.61, 8.13, 2.7], [3.85, 4.79, 1.88], [11.08, 0.51, 7.29], [4.19, 2.14, 5.05], [10.51, 10.95, 11.86], [6.49, 0.26, 14.15], [13.28, 11.8, 7.36], [4.6, 4.56, 9.16], [11.89, 2.23, 3.28], [6.59, 1.16, 6.08], [12.31, 5.06, 8.74], [3.94, 6.45, 6.07], [9.16, 3.24, 1.28], [6.01, 13.52, 4.27], [4.28, 13.13, 6.93], [8.88, 12.68, 1.45], [10.6, 1.86, 14.14], [9.23, 9.93, 1.12], [14.79, 4.58, 10.96], [12.0, 3.95, 5.47], [11.16, 5.8, 14.76], [8.62, 6.33, 10.48], [4.94, 8.46, 1.25], [8.22, 12.46, 5.71], [6.48, 11.34, 7.58]]}}, "density": {"method": "The volume that VASP's r²SCAN+rVV10 gave after the learned potential's quench.", "known_error": "It was about 4% under the measured density in 32 chalcogenide glasses and films.", "g_per_cm3": 5.46}, "thermal_conductivity": {"method": "Calculated by the harmonic theory of Allen and Feldman, in r²SCAN+rVV10 without spin, by our plane-wave PAW DFT code. That relaxed the cell's atoms again at its volume, to 0.003 eV/Å, and found its force constants by perturbation theory, at 300 eV and Γ. They were interpolated to 4×4×4 wavevectors, with the long-ranged forces of the Born charges. A mode's diffusivity sums its couplings to the others by the heat flux, and we gave that sum's delta function a Gaussian's standard deviation of 0.29 meV, which is four spacings of the lower half of the modes. The modes have Bose–Einstein statistics, and the structure is frozen at every temperature. Anharmonicity, the long free paths of sound waves, any electrons' heat and a film's interfaces are left out.", "known_error": "It usually reads low, and it failed its check on changes. For about 35 chalcogenide glasses and films at room temperature, it gave a median of about 0.75 of the measured value, and 0.6 to 1.15 for eight in ten. Most bulk selenides read about 0.7, as did Ge₂Sb₂Te₅, the best-measured film, while one laboratory's films and two Te-rich glasses mostly read high. It followed the changes among bulk Ge–Ga–Se glasses, but among like tellurides it did worse than assuming none. Other temperatures are unchecked, and many such glasses soften or crystallise below 600 K.", "cautions": ["Some of these results are doubtful; see the notes after them."], "at_300_k_w_per_m_k": 0.149, "along_x_y_and_z_at_300_k_w_per_m_k": [0.144, 0.126, 0.177], "by_temperature_w_per_m_k": {"100 K": 0.139, "150 K": 0.145, "200 K": 0.147, "250 K": 0.148, "300 K": 0.149, "400 K": 0.15, "500 K": 0.15, "600 K": 0.15}, "notes_on_the_results": {"cautions": ["In this cell, some interpolated modes away from Γ are imaginary, and are left out."]}}, "dielectric_response": {"method": "Perturbation theory in r²SCAN+rVV10 by our DFT code, on one shifted k-point, with the ions' part from the harmonic modes at Γ. One soft mode can dominate that part in a cell.", "known_error": "These weren't checked against measurements, and defect levels in a quenched cell's gap can inflate them. In 99 chalcogenide cells the electronic constant was a median 6% above that of a method in VASP, and the static one 9%. In this cell, the program warned that the k-points may be too few for this response.", "electronic_dielectric_constant": 15.9, "static_dielectric_constant": 51.6, "mean_born_charges_e": {"Sb": 3.45, "Se": -2.16, "Te": -0.31}}, "notes_on_the_results": {"remarks": ["1 of the 6 melts showed Bragg peaks at first, and ended amorphous only when cooled again, faster."]}, "run_times": ["r²SCAN+rVV10 relaxation, perturbation theory with a field and Allen–Feldman sums in our DFT code (100 atoms): 4,668 s on 16 vCPUs (AMD EPYC)."]}